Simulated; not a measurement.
{"material": "amorphous SiO₂/largely crystalline HfO₂ with an oxide layer of 75% Ra and 25% Y", "family": "dipole layers between amorphous silica and largely crystalline hafnia", "design": {"dopant": "Ra", "codopant": "Y", "share": 25}, "added_cations_1e14_per_cm2": {"Ra": 5.44, "Y": 1.81}, "method": "Learned potentials made this structure. NEP89 quenched the two films, and PET-MAD relaxed them, and then, with every mass set to 25 u, melted the middle of the stack at 5000 K, held it at 3200 K for 4.5 ps, cooled it to 1400 K in 9 ps and then to 100 K, and relaxed it. r²SCAN at 500 eV (PAW, Γ point, dipole correction) then relaxed it for up to 12 steps, towards 0.12 eV/Å. Atoms tagged 0 stayed where the potentials put them, and those tagged 2 moved as one body. The undoped stacks' and crystalline oxides' values were calculated beforehand in the DFT code, with the same PAW files. A threshold shift is the vacuum step of a blank, which is the same stack with a layer of HfO₂, less this stack's.", "check_against_measurements": "This method missed its check: for six elements, differences between mean shifts were 0.32 V off, where 0.25 was allowed and predicting no change gives 0.44. That supports a large change's direction, and not its size. The other quantities are unchecked. No measured shift was compared for Ra. Measured with Y alone, in other stacks: −0.14 V for 0.1 nm of its oxide, and −0.22 V for 0.7 nm (Zheng et al., IEEE Transactions on Electron Devices, 2022).", "limits": "There is no silicon channel, gate metal or fixed charge, and the layer was put at the interface by hand. The potentials have no explicit long-range electrostatics. PET-MAD's energies favour large dipoles more than r²SCAN's do, so it probably exaggerates differences between layers. The slab's free faces can set its gap. The melt's height is fixed by an assumed volume for each oxide, which the added thickness mostly repeats.", "note": "This is one small glass. Its step scatters from glass to glass by 0.6 to 1.2 V, depending on the layer, so only the mean of many is a prediction. A state's shares are as the DFT code divides it among the atoms, and another division would give other shares.", "zero_of_the_shifts": "The blank only adds HfO₂ to HfO₂, which should shift nothing, yet its vacuum step lies 0.26 ± 0.05 V from that of the stack with no layer, for an unknown cause. So the zero of these shifts is unsure by about that much, and those from the blank were mostly more negative than the measured ones.", "threshold_shift_of_all_cells_V": {"mean": -0.952, "standard_error": 0.089, "cells": 128, "mean_from_the_stack_with_no_layer": -0.687}, "r2SCAN": {"vacuum_step_hafnia_less_silica_eV": 0.753, "slab_gap_eV": 2.794, "highest_filled_state_shares": {"O": 0.94, "Si": 0.0, "Hf": 0.03, "Y": 0.01, "Ra": 0.02}, "lowest_empty_state_shares": {"O": 0.68, "Si": 0.24, "Hf": 0.0, "Y": 0.0, "Ra": 0.07}, "threshold_shift_V": -2.029, "largest_force_left_eV_per_angstrom": 0.066, "dopants": {"Ra": {"effective_coordination_number": 5.55, "oxygen_bond_angstrom": 2.784, "share_of_its_oxygens_on_Si": 0.45, "share_of_its_oxygens_on_Hf": 0.55}, "Y": {"effective_coordination_number": 5.95, "oxygen_bond_angstrom": 2.313, "share_of_its_oxygens_on_Si": 0.38, "share_of_its_oxygens_on_Hf": 0.69}}, "Si_O_Si_bridges": 43, "oxygens_on_one_Si": 9, "O_O_bonds": 0}, "structure_from_the_learned_potentials": {"cell_angstrom": [10.5, 10.5, 30.0], "elements": "O O O O O O Si O Si Si Si O O O O O Si Si Si O O O O O O Si Si Si O O O Si O O O O Si O O O O Si O O O O Si Si O O Si Si O O Si O O O O O Si Si Si Si O O O Si O O O Si O O Hf O O Hf Hf Hf O O O Hf O O O O Hf O O O Hf O O Hf O O O O Hf O Hf O O Hf O O O O O O Hf Hf Hf O Hf Hf O O O Hf Hf O Hf O O O Hf O Hf O O O O O O O O Hf Hf O O Hf O O Y O Ra O O Ra O O Ra O Ra Ra Ra O Y", "tags": "01000110010010111010110110011101111010000110111101110000110000011010101022221112112112212212212122211122122221112211111112221112121121212122221111111111111111111", "positions_angstrom": [[2.609, 7.785, 8.293], [8.116, 7.018, 12.274], [5.663, 5.964, 8.51], [4.306, 8.141, 6.344], [8.296, 1.01, 6.181], [9.086, 9.852, 12.93], [8.617, 3.222, 11.224], [8.242, 5.737, 7.505], [5.286, 4.387, 8.444], [9.484, 5.143, 13.301], [10.488, 8.053, 6.458], [6.395, 3.799, 7.434], [9.96, 3.904, 14.225], [2.153, 3.563, 5.724], [5.032, 3.559, 9.84], [1.501, 9.8, 9.161], [1.394, 5.854, 11.2], [8.825, 5.439, 6.018], [1.279, 8.175, 9.078], [3.838, 4.085, 7.782], [5.525, 0.936, 10.459], [2.664, 6.13, 12.086], [0.274, 1.742, 6.014], [7.406, 2.716, 10.228], [3.965, 9.308, 10.916], [6.728, 1.001, 6.511], [0.624, 3.317, 6.259], [4.943, 8.418, 11.913], [6.491, 8.955, 11.707], [10.434, 0.001, 10.865], [6.477, 1.127, 8.139], [4.357, 10.35, 9.724], [0.116, 5.566, 12.154], [7.983, 0.174, 10.339], [8.269, 4.361, 12.315], [6.797, 8.0, 7.529], [0.623, 3.54, 9.407], [1.538, 8.068, 5.941], [9.853, 0.628, 8.209], [2.889, 5.972, 6.269], [6.051, 10.086, 6.088], [4.706, 7.365, 14.783], [3.449, 1.181, 9.496], [4.785, 4.361, 5.365], [6.73, 10.139, 14.623], [1.578, 4.664, 10.08], [4.258, 2.257, 10.477], [0.462, 0.522, 9.418], [9.567, 6.902, 5.72], [1.057, 1.998, 9.668], [9.028, 0.27, 11.629], [7.062, 7.429, 11.214], [9.976, 4.324, 5.689], [4.895, 9.647, 8.409], [7.15, 6.618, 8.322], [6.222, 2.207, 5.528], [5.43, 6.929, 11.31], [1.074, 7.345, 10.45], [7.487, 4.775, 5.255], [0.604, 3.731, 7.813], [3.409, 4.463, 6.248], [5.507, 8.925, 7.091], [6.265, 3.812, 5.814], [6.986, 1.252, 9.687], [6.154, 6.792, 14.372], [0.049, 7.833, 8.11], [9.692, 3.721, 10.137], [2.859, 7.511, 6.709], [7.668, 7.099, 9.76], [9.984, 9.557, 6.11], [8.996, 1.859, 12.059], [9.77, 0.587, 6.602], [8.861, 3.667, 22.73], [1.868, 8.918, 22.737], [7.111, 10.332, 23.216], [3.611, 1.272, 24.745], [0.099, 4.549, 21.029], [0.218, 0.474, 19.071], [1.999, 3.518, 20.65], [5.363, 2.419, 24.318], [1.874, 4.677, 18.961], [3.554, 6.267, 14.763], [3.616, 8.963, 24.696], [9.971, 8.728, 17.098], [4.088, 0.104, 16.343], [1.864, 6.196, 22.928], [7.114, 6.523, 24.74], [9.394, 6.422, 14.323], [7.113, 5.082, 23.214], [1.864, 3.668, 22.733], [7.15, 4.78, 21.105], [5.366, 3.665, 22.732], [3.612, 10.331, 23.219], [1.752, 6.965, 20.322], [8.863, 8.916, 22.734], [5.973, 10.026, 16.383], [0.114, 6.523, 24.742], [5.361, 0.945, 22.93], [7.113, 1.273, 24.74], [10.013, 6.691, 17.479], [0.159, 6.014, 19.302], [2.677, 6.744, 17.498], [8.862, 2.42, 24.315], [3.614, 3.714, 24.69], [3.623, 10.015, 21.168], [1.865, 7.667, 24.32], [1.863, 0.946, 22.929], [0.112, 1.274, 24.742], [3.615, 6.521, 24.741], [3.803, 2.563, 20.427], [5.748, 10.092, 18.713], [3.582, 5.028, 21.107], [0.113, 10.333, 23.218], [3.613, 5.082, 23.214], [8.607, 8.728, 20.661], [9.429, 7.037, 20.373], [5.332, 3.875, 20.59], [3.359, 6.155, 19.228], [6.692, 2.618, 19.745], [0.708, 8.724, 18.704], [8.782, 9.738, 18.906], [5.364, 7.668, 24.316], [1.863, 2.419, 24.318], [0.112, 8.964, 24.693], [5.366, 9.155, 20.477], [1.185, 2.152, 19.541], [2.316, 10.408, 18.897], [8.863, 0.943, 22.928], [1.989, 8.96, 20.483], [5.361, 8.917, 22.731], [7.374, 0.854, 19.07], [6.844, 7.807, 20.228], [5.364, 6.194, 22.925], [9.126, 1.733, 19.746], [7.11, 8.965, 24.69], [8.074, 8.579, 16.374], [7.113, 3.716, 24.692], [5.011, 4.988, 18.908], [0.11, 3.715, 24.689], [0.113, 5.083, 23.215], [8.864, 7.668, 24.319], [8.864, 6.195, 22.928], [0.17, 9.953, 20.983], [8.737, 3.609, 20.496], [9.112, 4.636, 18.889], [4.304, 8.392, 13.397], [2.794, 8.9, 17.239], [3.737, 2.536, 11.897], [4.735, 4.776, 12.825], [7.101, 10.312, 21.029], [10.366, 0.354, 17.093], [3.527, 1.974, 17.953], [7.108, 1.125, 17.093], [4.882, 8.166, 16.186], [1.165, 5.495, 15.776], [0.984, 8.572, 15.754], [7.185, 6.331, 17.926], [8.902, 1.549, 15.12], [1.237, 8.63, 13.129], [3.926, 8.102, 19.451], [7.851, 8.207, 14.132]]}, "structure_after_r2SCAN": {"cell_angstrom": [10.5, 10.5, 30.0], "elements": "O O O O O O Si O Si Si Si O O O O O Si Si Si O O O O O O Si Si Si O O O Si O O O O Si O O O O Si O O O O Si Si O O Si Si O O Si O O O O O Si Si Si Si O O O Si O O O Si O O Hf O O Hf Hf Hf O O O Hf O O O O Hf O O O Hf O O Hf O O O O Hf O Hf O O Hf O O O O O O Hf Hf Hf O Hf Hf O O O Hf Hf O Hf O O O Hf O Hf O O O O O O O O Hf Hf O O Hf O O Y O Ra O O Ra O O Ra O Ra Ra Ra O Y", "tags": "01000110010010111010110110011101111010000110111101110000110000011010101022221112112112212212212122211122122221112211111112221112121121212122221111111111111111111", "positions_angstrom": [[2.609, 7.785, 8.293], [8.081, 7.128, 12.268], [5.663, 5.964, 8.51], [4.306, 8.141, 6.344], [8.296, 1.01, 6.181], [9.067, 9.964, 12.942], [8.635, 3.3, 11.205], [8.242, 5.737, 7.505], [5.286, 4.387, 8.444], [9.548, 5.278, 13.25], [10.488, 8.053, 6.458], [6.395, 3.799, 7.434], [9.956, 4.06, 14.213], [2.153, 3.563, 5.724], [5.041, 3.567, 9.827], [1.502, 9.833, 9.092], [1.455, 5.896, 11.138], [8.825, 5.439, 6.018], [1.283, 8.208, 9.074], [3.838, 4.085, 7.782], [5.519, 0.963, 10.458], [2.757, 6.191, 11.953], [0.274, 1.742, 6.014], [7.402, 2.764, 10.23], [3.91, 9.318, 10.859], [6.728, 1.001, 6.511], [0.624, 3.317, 6.259], [4.882, 8.432, 11.873], [6.412, 9.009, 11.607], [10.434, 0.01, 10.845], [6.477, 1.127, 8.139], [4.354, 10.372, 9.717], [0.183, 5.595, 12.077], [7.99, 0.224, 10.344], [8.313, 4.476, 12.253], [6.797, 8.0, 7.529], [0.638, 3.563, 9.41], [1.538, 8.068, 5.941], [9.853, 0.628, 8.209], [2.889, 5.972, 6.269], [6.051, 10.086, 6.088], [4.655, 7.501, 14.761], [3.471, 1.214, 9.453], [4.785, 4.361, 5.365], [6.627, 10.283, 14.523], [1.603, 4.703, 10.012], [4.251, 2.28, 10.472], [0.47, 0.542, 9.42], [9.567, 6.902, 5.72], [1.068, 2.017, 9.662], [9.048, 0.339, 11.628], [7.017, 7.477, 11.206], [9.976, 4.324, 5.689], [4.895, 9.647, 8.409], [7.15, 6.618, 8.322], [6.222, 2.207, 5.528], [5.407, 6.939, 11.308], [1.076, 7.39, 10.428], [7.487, 4.775, 5.255], [0.604, 3.731, 7.813], [3.409, 4.463, 6.248], [5.507, 8.925, 7.091], [6.265, 3.812, 5.814], [6.984, 1.295, 9.704], [6.112, 6.925, 14.369], [0.049, 7.833, 8.11], [9.689, 3.754, 10.074], [2.859, 7.511, 6.709], [7.646, 7.088, 9.76], [9.984, 9.557, 6.11], [9.051, 1.939, 12.019], [9.77, 0.587, 6.602], [8.754, 3.964, 22.672], [1.761, 9.215, 22.678], [7.004, 10.628, 23.157], [3.504, 1.569, 24.686], [-0.012, 4.829, 20.982], [0.151, 0.784, 18.992], [1.908, 3.801, 20.573], [5.256, 2.716, 24.26], [1.775, 4.988, 18.886], [3.507, 6.392, 14.741], [3.51, 9.26, 24.637], [9.906, 8.974, 17.076], [4.04, 0.378, 16.267], [1.758, 6.493, 22.869], [7.007, 6.819, 24.681], [9.551, 6.632, 14.178], [7.006, 5.378, 23.155], [1.757, 3.965, 22.674], [7.041, 5.071, 21.035], [5.259, 3.962, 22.673], [3.506, 10.628, 23.16], [1.63, 7.261, 20.248], [8.756, 9.212, 22.675], [5.9, 10.247, 16.303], [0.008, 6.819, 24.683], [5.255, 1.241, 22.871], [7.007, 1.57, 24.681], [9.943, 6.954, 17.488], [0.03, 6.262, 19.308], [2.664, 7.061, 17.424], [8.755, 2.716, 24.256], [3.508, 4.01, 24.631], [3.52, 10.324, 21.129], [1.758, 7.964, 24.261], [1.757, 1.242, 22.87], [0.006, 1.57, 24.684], [3.508, 6.817, 24.682], [3.698, 2.867, 20.366], [5.643, 10.393, 18.642], [3.476, 5.326, 21.049], [0.006, 10.629, 23.159], [3.507, 5.378, 23.155], [8.5, 9.056, 20.608], [9.286, 7.352, 20.287], [5.228, 4.17, 20.521], [3.257, 6.455, 19.163], [6.59, 2.892, 19.685], [0.64, 9.059, 18.656], [8.686, 10.018, 18.835], [5.257, 7.965, 24.257], [1.756, 2.715, 24.259], [0.006, 9.261, 24.634], [5.257, 9.487, 20.416], [1.089, 2.49, 19.408], [2.248, 10.723, 18.86], [8.756, 1.24, 22.869], [1.899, 9.261, 20.425], [5.255, 9.213, 22.672], [7.279, 1.141, 18.97], [6.728, 8.14, 20.231], [5.257, 6.49, 22.866], [9.026, 2.006, 19.679], [7.004, 9.261, 24.631], [8.013, 8.822, 16.31], [7.006, 4.012, 24.633], [4.902, 5.256, 18.837], [0.004, 4.012, 24.63], [0.006, 5.38, 23.156], [8.757, 7.965, 24.26], [8.757, 6.492, 22.869], [0.071, 10.263, 20.926], [8.606, 3.859, 20.449], [9.001, 4.867, 18.853], [4.246, 8.477, 13.345], [2.714, 9.211, 17.186], [3.707, 2.567, 11.878], [4.726, 4.815, 12.934], [6.998, 10.64, 20.964], [10.292, 0.63, 17.026], [3.511, 2.289, 17.87], [7.012, 1.384, 16.99], [4.798, 8.396, 16.105], [1.116, 5.636, 15.912], [0.915, 8.818, 15.756], [7.124, 6.62, 18.026], [8.852, 1.688, 15.058], [1.192, 8.454, 13.208], [3.819, 8.395, 19.447], [7.802, 8.372, 14.127]]}, "run_times": ["melt and quench of 2 cells with the learned potential PET-MAD, 64 runs (161 atoms): 4,298 to 8,013 s each on 4 vCPUs (AMD EPYC).", "r²SCAN relaxation, 128 runs (161 atoms): 317 to 2,439 s each on 16 vCPUs (AMD EPYC, Intel Xeon).", "HSE06 single point, 4 runs (161 atoms): 705 to 939 s each on 16 vCPUs (AMD EPYC, Intel Xeon)."]}